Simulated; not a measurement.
{"material": "amorphous Sn₃₈Ga₃₁Zn₂₃In₈ oxide", "family": "amorphous oxide semiconductors", "design": {"base": "Sn", "second": "Ga", "second_percent": 31, "third": "Zn", "third_percent": 23, "fourth": "In", "fourth_percent": 8}, "nominal_atomic_percent": {"Ga": 12.04, "In": 3.11, "O": 61.17, "Sn": 14.76, "Zn": 8.93}, "method": "One cell of this glass, which learned potentials quenched from the melt and DFT then relaxed. One cell's values scatter about the glass's. Springs kept the hot anions from pairing. So fast a quench leaves more disorder than a real glass has, and the composition may really crystallise or unmix. VASP then calculated the cells in r²SCAN+rVV10 at one k-point, without spin. A cell counts as relaxed if no force is over 0.15 eV/Å. A learned potential proposes how the ions follow a strain or a field, and directions in which it slides are pinned. That can leave one cell's modulus a fifth too high. The moduli are Voigt's averages, an upper bound. Neighbours are counted within 1.32 times the cation's usual distance to its three nearest anions, and their means are over the cations. The mean bond length averages each kind of bond's median. The formation energy is from the elements' crystals and molecules, whose runs had their own cutoff and k-meshes, with no correction. The electrons' responses are plain r²SCAN's. ε∞ is from our DFT code, by perturbation theory on a 3×3×3 mesh, with the cells as VASP had relaxed them. The ions' part of κ is VASP's, with Born charges from a finite field at one k-point. The spectrum is VASP's, of independent electrons on a 3×3×3 mesh, with the empty bands raised by HSE06's shift. Tauc's line is fitted where α is 30,000 to 200,000 per cm, and no gap is given where it ends well below the cells' lowest transitions. The index is at 633 nm, from our DFT code's ε∞, with that spectrum's dispersion.", "check_against_measurements": {"summary": "Against measurements on dense films and bulk glasses of oxides and oxynitrides, this method's mean error, and its root-mean-square error in a change, were: density 1% low and 5% (45 cases); Young's modulus 18% low and 21% (29 cases); index 1% high and 3% (34 cases); dielectric constant κ 3% low and 37% (76 cases); Tauc gap 13% low and 23% (31 cases, and 1 with no value). Over amorphous materials of all sorts, they were 1% high and 2% for 50 bond lengths, and 1% high and 13% for 53 coordination numbers. No formation energy or thermal conductivity was compared. Those cases had ε∞ from VASP's finite field at one k-point, so the index and κ with our DFT code's ε∞ haven't been compared with measurements.", "properties": {"density": {"bar": "met", "least_change_taken_as_resolved": "12%"}, "Young's modulus": {"bar": "missed, with an error in a change of 21% (23% among films), against a bar of 11% and 64% for predicting no change", "least_change_taken_as_resolved": "26%"}, "refractive index": {"bar": "missed, with an error in a change of 4.1% among films, against a bar of 3.5% and 19% for predicting no change", "least_change_taken_as_resolved": "7%"}, "dielectric constant κ": {"bar": "missed, with an error in a change of 37% (45% among films), against a bar of 15% and 90% for predicting no change", "least_change_taken_as_resolved": "57%"}, "mean bond length": {"bar": "missed, with an error in a change of 2.7% among films, against a bar of 2% and 22% for predicting no change", "least_change_taken_as_resolved": "4%"}, "mean coordination number": {"bar": "missed, with an error in a change of 13% (15% among films), against a bar of 10% and 69% for predicting no change", "least_change_taken_as_resolved": "17%"}}}, "atoms_in_the_cell": {"Ga": 12, "In": 4, "O": 63, "Sn": 15, "Zn": 9}, "density_g_per_cm3": 6.304, "youngs_modulus_gpa": 136.846, "mean_coordination": 5.425, "mean_bond_length_angstrom": 2.036, "formation_energy_ev_per_atom": -1.805, "static_dielectric_constant": 16.166, "refractive_index": 2.106, "bulk_modulus_gpa": 128.281, "shear_modulus_gpa": 51.749, "electronic_dielectric_constant": 4.233, "hse06_gap_between_levels_at_gamma_ev": 2.511, "failures": [], "structure_from_the_learned_potential": {"cubic_cell_side_angstrom": 10.738, "positions_angstrom": {"Ga": [[5.802, 7.993, 3.433], [8.279, 1.027, 6.491], [1.667, 7.015, 2.551], [0.511, 10.272, 3.018], [6.682, 4.873, 2.643], [10.084, 8.202, 5.062], [8.407, 2.67, 9.672], [1.731, 4.397, 10.429], [3.496, 4.066, 2.407], [6.247, 1.095, 9.182], [8.829, 0.639, 0.992], [6.787, 2.533, 4.528]], "In": [[0.889, 0.999, 9.666], [8.839, 5.504, 4.616], [3.316, 2.965, 7.52], [4.831, 5.759, 5.066]], "O": [[1.056, 0.63, 4.593], [8.569, 5.306, 2.573], [2.129, 0.51, 2.286], [0.14, 10.323, 8.325], [0.811, 8.62, 6.075], [3.194, 7.989, 8.686], [2.789, 6.572, 6.168], [1.688, 8.682, 3.407], [2.657, 10.424, 9.975], [10.488, 5.471, 6.985], [9.745, 9.332, 3.656], [4.149, 7.566, 4.139], [2.358, 5.595, 3.484], [7.361, 10.663, 2.051], [8.521, 9.885, 6.49], [0.198, 6.805, 1.472], [2.69, 9.934, 6.99], [1.969, 2.479, 10.676], [8.215, 1.271, 4.56], [6.597, 1.961, 6.408], [8.856, 9.703, 10.655], [8.933, 3.286, 7.944], [2.914, 7.8, 1.175], [5.231, 6.466, 9.585], [6.617, 9.153, 4.589], [10.636, 7.88, 9.079], [5.475, 7.024, 6.686], [2.888, 4.676, 8.861], [10.155, 1.076, 2.365], [7.597, 5.523, 8.251], [2.326, 2.909, 3.237], [6.589, 6.36, 3.876], [9.79, 1.639, 10.448], [4.378, 1.342, 8.753], [3.062, 5.17, 0.915], [8.283, 4.09, 0.064], [5.812, 9.999, 9.587], [7.309, 4.212, 5.348], [10.069, 1.537, 6.322], [6.528, 3.005, 9.038], [8.05, 8.023, 8.277], [5.574, 9.821, 7.018], [5.645, 8.067, 1.595], [8.579, 7.301, 5.694], [4.503, 2.782, 1.284], [7.989, 0.778, 8.442], [4.866, 4.499, 6.977], [0.045, 5.059, 9.784], [1.847, 3.835, 6.194], [3.761, 10.175, 4.415], [5.332, 1.438, 3.866], [10.729, 6.604, 4.277], [7.145, 3.023, 2.737], [7.15, 1.451, 0.163], [1.337, 2.096, 7.939], [3.688, 1.688, 5.946], [10.313, 3.892, 4.894], [0.621, 4.101, 1.384], [5.943, 5.339, 1.062], [4.629, 0.056, 1.175], [4.916, 4.374, 3.548], [8.821, 6.71, 10.618], [0.671, 9.626, 1.034]], "Sn": [[5.958, 1.571, 1.908], [4.487, 6.616, 0.667], [2.983, 1.275, 4.128], [4.002, 6.231, 8.003], [10.186, 8.211, 0.308], [4.101, 9.879, 8.467], [6.991, 8.368, 6.505], [8.977, 9.745, 8.549], [6.902, 3.88, 7.294], [10.706, 3.363, 6.972], [2.833, 9.794, 1.156], [2.753, 8.634, 5.208], [9.472, 6.225, 8.593], [9.734, 5.105, 0.955], [1.278, 5.395, 5.186]], "Zn": [[5.142, 0.32, 5.631], [0.973, 0.363, 6.577], [3.761, 1.736, 10.608], [6.267, 9.611, 0.66], [10.092, 1.975, 4.264], [1.384, 8.59, 8.02], [6.917, 5.366, 10.117], [8.045, 10.213, 3.828], [0.992, 2.284, 1.814]]}}, "structure_relaxed_by_dft": {"cubic_cell_side_angstrom": 10.717, "positions_angstrom": {"Ga": [[5.791, 7.993, 3.419], [8.27, 1.039, 6.48], [1.679, 6.994, 2.545], [0.512, 10.258, 3.002], [6.68, 4.852, 2.637], [10.053, 8.203, 5.054], [8.414, 2.651, 9.641], [1.716, 4.392, 10.41], [3.495, 4.056, 2.407], [6.229, 1.105, 9.169], [8.816, 0.645, 1.003], [6.758, 2.531, 4.509]], "In": [[0.905, 0.989, 9.659], [8.829, 5.5, 4.609], [3.308, 2.965, 7.511], [4.822, 5.751, 5.049]], "O": [[1.055, 0.62, 4.584], [8.563, 5.284, 2.576], [2.134, 0.52, 2.273], [0.142, 10.298, 8.325], [0.801, 8.649, 6.061], [3.196, 7.979, 8.701], [2.755, 6.587, 6.18], [1.694, 8.679, 3.385], [2.672, 10.416, 9.964], [10.476, 5.471, 6.973], [9.715, 9.305, 3.619], [4.133, 7.552, 4.126], [2.378, 5.58, 3.496], [7.352, 10.639, 2.054], [8.518, 9.866, 6.478], [0.215, 6.791, 1.456], [2.7, 9.906, 6.979], [1.973, 2.48, 10.664], [8.202, 1.283, 4.554], [6.571, 1.961, 6.406], [8.816, 9.682, 10.645], [8.901, 3.28, 7.904], [2.92, 7.782, 1.166], [5.217, 6.416, 9.549], [6.6, 9.145, 4.592], [10.623, 7.853, 9.064], [5.445, 7.023, 6.671], [2.862, 4.687, 8.837], [10.138, 1.092, 2.367], [7.563, 5.517, 8.22], [2.306, 2.916, 3.245], [6.58, 6.356, 3.864], [9.788, 1.622, 10.425], [4.372, 1.338, 8.727], [3.048, 5.169, 0.919], [8.269, 4.063, 0.07], [5.817, 9.971, 9.568], [7.289, 4.209, 5.321], [10.065, 1.537, 6.32], [6.503, 3.04, 9.03], [8.023, 8.011, 8.278], [5.577, 9.805, 7.015], [5.645, 8.043, 1.575], [8.562, 7.281, 5.703], [4.49, 2.774, 1.282], [7.977, 0.794, 8.433], [4.849, 4.497, 6.958], [0.018, 5.017, 9.736], [1.853, 3.824, 6.175], [3.763, 10.16, 4.397], [5.306, 1.437, 3.851], [0.005, 6.609, 4.262], [7.141, 2.997, 2.707], [7.131, 1.455, 0.159], [1.335, 2.113, 7.951], [3.682, 1.686, 5.944], [10.288, 3.887, 4.889], [0.613, 4.109, 1.383], [5.913, 5.302, 1.065], [4.639, 0.038, 1.174], [4.924, 4.341, 3.559], [8.809, 6.708, 10.611], [0.67, 9.624, 1.008]], "Sn": [[5.939, 1.551, 1.899], [4.488, 6.597, 0.652], [2.977, 1.282, 4.125], [3.974, 6.226, 7.978], [10.166, 8.198, 0.31], [4.103, 9.859, 8.457], [6.972, 8.347, 6.5], [8.957, 9.731, 8.538], [6.875, 3.881, 7.262], [10.696, 3.362, 6.969], [2.844, 9.771, 1.165], [2.746, 8.634, 5.194], [9.429, 6.218, 8.579], [9.705, 5.107, 0.947], [1.274, 5.391, 5.187]], "Zn": [[5.142, 0.326, 5.627], [0.957, 0.325, 6.562], [3.753, 1.719, 10.588], [6.319, 9.569, 0.644], [10.08, 1.977, 4.256], [1.384, 8.564, 8.007], [6.814, 5.193, 10.061], [8.027, 10.203, 3.835], [0.995, 2.291, 1.807]]}}, "run_times": ["r²SCAN response to a field in our DFT code, 4 runs (98 to 103 atoms): 28 to 30 s each on one H100."]}